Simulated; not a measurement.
{"formula": "C15H15NO4S", "space_group": "P-1", "property": "band gap", "method": {"name": "HSE06, without phonons or spin–orbit coupling, but for the values that name the coupling", "program": "dft", "known_error": ""}, "notes": ["Coordinates of k are in the reciprocal axes of the conventional cell."], "structure": {"cell": {"a": 9.132, "b": 9.354, "c": 9.623, "alpha": 71.3, "beta": 63, "gamma": 86.92}, "sites": [["C", "2i", 0.0094, 0.2056, 0.4858], ["C", "2i", 0.0083, 0.3847, 0.2415], ["C", "2i", 0.0397, 0.7589, 0.6379], ["C", "2i", 0.1105, 0.3119, 0.4857], ["C", "2i", 0.1096, 0.4895, 0.2426], ["C", "2i", 0.1469, 0.2689, 0.6284], ["C", "2i", 0.1629, 0.4547, 0.3624], ["C", "2i", 0.1943, 0.8355, 0.7506], ["C", "2i", 0.2816, 0.0439, 0.9643], ["C", "2i", 0.3315, 0.8998, 1.002], ["C", "2i", 0.3808, 0.152, 0.8124], ["C", "2i", 0.427, 0.0271, 0.2637], ["C", "2i", 0.476, 0.8617, 0.889], ["C", "2i", 0.4728, 0.8819, 0.3024], ["C", "2i", 0.4737, 0.2953, 0.0728], ["H", "2i", 0.031, 0.5845, 0.8533], ["H", "2i", 0.0303, 0.9044, 0.4179], ["H", "2i", 0.0923, 0.8089, 0.8757], ["H", "2i", 0.1447, 0.6008, 0.1485], ["H", "2i", 0.167, 0.0708, 0.0513], ["H", "2i", 0.2378, 0.54, 0.3634], ["H", "2i", 0.2697, 0.7404, 0.7426], ["H", "2i", 0.2695, 0.9376, 0.72], ["H", "2i", 0.2549, 0.8167, 0.1218], ["H", "2i", 0.3135, 0.0541, 0.3528], ["H", "2i", 0.3611, 0.4285, 0.4976], ["H", "2i", 0.3408, 0.2931, 0.1137], ["H", "2i", 0.3958, 0.7962, 0.4201], ["H", "2i", 0.4617, 0.6409, 0.0591], ["H", "2i", 0.4981, 0.6416, 0.8625], ["O", "2i", 0.0669, 0.1657, 0.7571], ["O", "2i", 0.135, 0.8698, 0.6307], ["O", "2i", 0.1778, 0.3483, 0.9037], ["O", "2i", 0.4652, 0.445, 0.6872], ["N", "2i", 0.278, 0.3551, 0.6091], ["S", "2i", 0.322, 0.3352, 0.7633]], "relaxed_in": "r²SCAN+rVV10", "starting_structure": "a measured one from the Crystallography Open Database"}, "values": {"band_gap_eV": 3.94, "gap_type": "direct", "valence_top_at": "zone-boundary point k = (0.5, −0.5, 0)", "conduction_bottom_at": "zone-boundary point k = (0.5, −0.5, 0)", "least_direct_gap_eV": 3.94, "band_gap_with_spin_orbit_eV": 3.94}, "ground_state": {"method": "r²SCAN+rVV10", "program": "dft", "energy_above_hull_meV_per_atom": 217, "band_gap_eV": 3.13, "magnetic_order": "none"}, "notes_on_the_results": {"notes": ["The valence bands are as high at the zone-boundary point k = (0, 0.5, 0), to within 0.01 eV.", "Spin–orbit coupling doesn't change the gap in r²SCAN on this structure, and so is taken not to change HSE06's.", "The remaining notes are on the crystal's structure and ground state.", "Its volume ends 7% smaller than in the measured structure from which it began. The calculation leaves out thermal and zero-point expansion."]}, "run_times": {"this_property": ["HSE06 single point with band energies (72 atoms, 8 k-points, bands at 4 k-points): 42 s on 32 vCPUs (Intel Xeon).", "r²SCAN single point, 2 runs (72 atoms): 12 s (18 k-points) and 38 s (4×4×4 k-mesh) on 16 vCPUs (Intel Xeon).", "r²SCAN single point with band energies, 2 runs (72 atoms, 18 k-points): 55 s (bands at 45 k-points) and 68 s (bands at 96 k-points) on 16 vCPUs (Intel Xeon).", "r²SCAN+SOC single point with band energies (72 atoms, 18 k-points, with a search for the band edges over many further k-points): 47 s on 16 vCPUs (Intel Xeon).", "Together these used 81 vCPU-minutes.", "Of these, the runs added for a study of the band edges with spin–orbit coupling (methods run: r²SCAN, r²SCAN+SOC) used 59 vCPU-minutes.", "A calculation may also rest on runs that weren't added for it."]}}